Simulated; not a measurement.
{"formula": "La2V2N3", "space_group": "C2/m", "property": "orbital make-up of the electronic states", "method": {"name": "r²SCAN, with Löwdin's projections of the states", "program": "our DFT code", "known_error": "In our tests on 61 crystals, our DFT code and VASP agreed within 0.05 eV on a centre and 1 point on a share nine times in ten, but another choice of orbitals often changes a share by 10 to 60% of itself, and typically moves a centre by 0.1 eV, or by 0.3 for an early metal's d and 0.7 for a metal's p."}, "notes": ["Our DFT code projects the states on free atoms' orbitals, made orthogonal by Löwdin's method, and our own script averages over energy, so counts and shares are approximate.", "A shell's centre is the mean energy of the middle 80% of its filled states, over all its element's atoms, and its marks are the means around their 10% and 90% points. Its count includes its share of the bonds, so a formally empty shell has one too.", "What a shell has below the lowest energy that is counted, as in the 2s bands of N, O and F, is left out, so its count can be short.", "Energies are from the Fermi level, and states are counted down to −12 eV. A shell may have gaps between its marks, so its centre is a mean and needn't be a level. Weight in a distant band can pull a mark far out, and the centre too.", "Densities of states are of both spins, and are converged to about 5%, except beside narrow peaks and in dips. Those at the Fermi level are averaged over about 0.1 eV, so beside a steep edge they take in its tail.", "The rest of the states lies in shells that aren't named, such as most elements' outer s, or in no orbital, as between the atoms. Most metals' empty p shells aren't projected on, so their neighbours' counts and shares take in part of that weight.", "The d shell of La is wide enough to take in part of the neighbours' states, so its weight in the filled states and at the Fermi level can be too high.", "The f shell of La is empty in the free atom, so its count is mixed in from other states, and its weight in the filled states and at the Fermi level depends much on the projection.", "The remaining notes are on the crystal's structure and ground state.", "r²SCAN can give a metal moments that are too large, or that the real one lacks, and can choose the wrong order."], "structure": {"cell": {"a": 11.875, "b": 3.402, "c": 5.729, "beta": 117.25}, "sites": [["La", "4i", 0.3972, 0, 0.1898], ["V", "4i", 0.1641, 0, 0.3262], ["N", "2a", 0, 0, 0], ["N", "4i", 0.2574, 0, 0.7162]], "relaxed_in": "r²SCAN", "starting_structure": "a calculated one from the Alexandria database"}, "values": {"filled_shells": {"La 5d": {"electrons_per_atom": 1.9, "centre_eV": -2.56, "lower_mark_eV": -5.3, "upper_mark_eV": -0.5}, "La 4f": {"electrons_per_atom": 0.2, "centre_eV": -2.14, "lower_mark_eV": -5.0, "upper_mark_eV": -0.3}, "V 3d": {"electrons_per_atom": 3.5, "centre_eV": -2.4, "lower_mark_eV": -5.2, "upper_mark_eV": -0.3}, "N 2p": {"electrons_per_atom": 4.0, "centre_eV": -4.38, "lower_mark_eV": -5.6, "upper_mark_eV": -3.1}}, "states_at_the_fermi_level_per_eV_per_atom": 0.49, "mean_states_per_eV_per_atom_in_ranges_from_the_fermi_level": {"−1.5 to 0 eV": 0.58, "−0.3 to 0 eV": 0.47, "0 to 0.3 eV": 0.43, "0 to 1.5 eV": 0.61}, "shares_at_the_fermi_level_percent": {"V 3d": 56, "La 5d": 22, "N 2p": 8, "La 4f": 6, "the rest": 9}, "states_at_the_fermi_level_per_eV_per_atom_of_its_element": {"La 5d": 0.38, "La 4f": 0.099, "V 3d": 0.95, "N 2p": 0.088}}, "ground_state": {"method": "r²SCAN", "program": "our DFT code", "energy_above_hull_meV_per_atom": 75, "magnetic_order": "antiferromagnetic"}, "notes_on_the_results": {"notes": ["Within 1.5 eV of the Fermi level the density of states, per eV and atom and averaged over about 0.1 eV, is highest (1.10) at −0.65 eV. It stays above half of that from −0.83 to −0.33 eV. Within 1.5 eV of the Fermi level it is lowest (0.28) at the lower end of that range."]}, "run_times": {"this_property": ["Our DFT code, r²SCAN single point with density of states (14 atoms, 240 k-points, 1,596-point k-mesh for the density of states, spin-polarised): 3.8 min on 16 vCPUs (Intel Xeon)."]}}